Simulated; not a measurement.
{"formula": "CrFeRh2", "space_group": "I-4m2", "property": "plasma frequency and Fermi velocity", "method": {"name": "r²SCAN", "program": "The DFT code and BoltzTraP2 26.3.1", "known_error": "In our tests on 28 metals, its plasma frequencies missed the measured ones by 13% in the median and were mostly too high, most of all in the magnets Fe and FeSn, at 1.7 and 2.6 times the measured."}, "notes": ["BoltzTraP2 interpolated the bands from 851 irreducible k-points. The sums over the Fermi surface are at 300 K, without spin–orbit coupling. The plasma frequency is Drude's, unscreened. All electrons are taken to have one mean free path λ, which isn't calculated. Correlations that make electrons heavier are left out.", "These are the figures of the magnetic order that is given, and can change much with that order.", "The remaining notes are on the crystal's structure and ground state.", "r²SCAN puts the magnetic metals Cr, Fe and Co too low in energy beside many of their compounds, so one that has been made can seem unstable, most of all where that element is among its competing phases.", "r²SCAN can give a metal moments that are too large, or that the real one lacks, and can choose the wrong order."], "caution": "The crystal's structure or ground state is in some doubt; see the notes after the results.", "values": {"plasma_frequency_eV": 3.84, "rms_fermi_velocity_1e5_m_per_s": 2.86, "resistivity_times_mean_free_path_1e-16_ohm_m2": 11.1, "lowest_plasma_frequency_eV": 3.4, "highest_plasma_frequency_eV": 4.6, "resistivity_times_mean_free_path_along_best_axis_1e-16_ohm_m2": 8.79, "resistivity_times_mean_free_path_along_worst_axis_1e-16_ohm_m2": 12.9, "spin_polarisation_of_current_percent": -20}, "structure": {"cell": {"a": 3.742, "c": 7.697}, "sites": [["Cr", "2a", 0, 0, 0], ["Fe", "2c", 0, 0.5, 0.25], ["Rh", "2b", 0, 0, 0.5], ["Rh", "2d", 0, 0.5, 0.75]], "relaxed_in": "r²SCAN", "starting_structure": "a calculated one from the Alexandria database"}, "ground_state": {"method": "r²SCAN", "program": "dft", "energy_above_hull_meV_per_atom": 75, "magnetic_order": "ferrimagnetic"}, "notes_on_the_results": {"notes": ["The plasma frequency is 3.40 eV in the ab plane and 4.60 along c, with a root mean square of 3.84.", "The resistivity times λ is 12.9 × 10⁻¹⁶ Ω m² in the ab plane and 8.79 along c, with a harmonic mean of 11.1.", "The mean plasma frequency is 2.42 eV for the majority spin and 2.98 eV for the minority spin, which add in squares. In these sums the two spins have 0.58 and 0.34 states per eV and atom, with root-mean-square velocities of 2.28 and 3.65 × 10⁵ m/s. With one relaxation time, the current's spin polarisation is 20%, in favour of the minority spin.", "The remaining notes are on the crystal's structure and ground state.", "Another structure of this formula, one from OQMD in space group I4/mmm, lies 60 meV per atom below the crystal."]}, "run_times": {"this_property": ["r²SCAN single point with band energies, 5 runs (4 atoms, 3,888 k-points, spin-polarised): from 7 s (bands at 153 k-points) to 26 s (bands at 320 k-points) on 16 vCPUs, summing to 76 s.", "BoltzTraP2, band interpolation and Boltzmann transport, 3 runs (4 atoms, 11 bands): from 10 s (153 irreducible k-points) to 14 s (851 irreducible k-points) on 4 vCPUs (AMD EPYC), summing to 36 s.", "Together these used 23 vCPU-minutes."]}}